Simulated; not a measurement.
{"formula": "NaUGeO5", "space_group": "C2/c", "property": "altermagnetism and spin splitting", "method": {"name": "r²SCAN+U (U = 1 eV on uranium)", "program": "dft", "known_error": "Its classing of a given order agreed with a second analysis for all 137 antiferromagnets in our tests, and r²SCAN overstated the largest splitting by 40% in the one metal that we set against photoemission (Yang et al., arXiv:2405.12575)."}, "notes": ["These values belong to the calculated collinear order, which may well not be the real one, and another order would have others.", "The splittings leave out spin–orbit coupling, and are between each band and the same band of the other spin at its k-point. A mean splitting is over a mesh of 1,009 k-points that is skewed to keep off the planes where symmetry allows no splitting. Bands are paired in order of energy, which understates a splitting where they cross.", "The remaining notes are on the crystal's structure and ground state.", "The moments on uranium are the spins alone, without the orbital moment, which opposes the spin and is usually as large or larger. The real moments on uranium, and their order, may be quite different, or they may vanish.", "In our tests on UO₂, CeO₂ and CeF₃, the gap in r²SCAN+U was about 1 to 3 eV too narrow (against the measured gaps in Chen and Kaltsoyannis, J. Phys. Chem. C 126, 11426, 2022; Lukens et al., Chemical Science, 2023; and Itoh et al., Journal of Luminescence, 2009).", "With spin–orbit coupling a gap in r²SCAN+U is usually too narrow, so it needn't be nearer the real one than the gap without.", "r²SCAN+U can choose the wrong magnetic order, or give one to a crystal that really has none."], "caution": "Some of these results are doubtful; see the notes after them.", "structure": {"cell": {"a": 7.099, "b": 9.297, "c": 7.845, "beta": 114.08}, "sites": [["Na", "4e", 0, 0.334, 0.25], ["U", "4a", 0, 0, 0], ["Ge", "4e", 0, 0.68, 0.25], ["O", "4e", 0, 0.0819, 0.25], ["O", "8f", 0.107, 0.2101, 0.6303], ["O", "8f", 0.1814, 0.4365, 0.9086]], "relaxed_in": "r²SCAN+U (U = 1 eV on uranium)", "starting_structure": "a calculated one from the Alexandria database"}, "values": {"is_altermagnet": true, "largest_spin_moment_within_a_sphere_μB": 0.9, "wave_type": "d", "mean_splitting_in_the_top_1_eV_of_filled_states_eV": 0.0, "mean_splitting_in_the_bottom_1_eV_of_empty_states_eV": 0.028, "largest_splitting_in_those_filled_states_eV": 0.001, "is_clearly_below_other_sorts_of_order": false, "best_other_order_less_best_altermagnet_meV_per_magnetic_atom": -0.2}, "ground_state": {"method": "r²SCAN+U", "program": "dft", "energy_above_hull_meV_per_atom": 0, "magnetic_order": "antiferromagnetic"}, "notes_on_the_results": {"notes": ["In the calculated order, spins are opposed in all of the U–U pairs at 3.92 Å. The real crystal's pattern can be another.", "It is an altermagnet, of d-wave type. No translation or inversion takes one spin's atoms to the other's, but a twofold rotation does. So the two spins' bands are split, with a sign that changes across two surfaces through Γ. Of the orders that were searched, the best that isn't an altermagnet lies within 0.5 meV per U of it, which is too close to rank. That compares the best order of each sort on the structure and k-points of the search's rougher runs, and so leaves out what each gains by relaxing. An order that alternates from cell to cell is no altermagnet. For each of the 5 distinct ways to double the cell, the one that is most like this order was also run, with no atom moved from this order's own relaxed structure. The lowest of those, which alternates across the (010) planes, lies within 0.5 meV per U of it, which is too close to rank. The energy that is given for the best other order counts the lowest of the doubled cells too."]}, "run_times": {"this_property": ["r²SCAN+U single point with band energies, 2 runs (16 atoms, 160 k-points, bands at 252 k-points, spin-polarised): 1.8 to 2.6 min each on 16 vCPUs (Intel Xeon).", "r²SCAN+U single point, 6 runs (spin-polarised): from 40 s to 2.6 min (both of those: 32 atoms, 48 k-points) on 16 vCPUs (Intel Xeon), summing to 9.5 min.", "Together these used 3.7 vCPU-hours."]}}